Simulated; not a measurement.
{"formula": "NaCaVO4", "space_group": "Cmcm", "property": "dielectric response", "method": {"name": "r²SCAN perturbation theory, at 0 K", "program": "dft"}, "notes": ["The indices and the reflectance, at normal incidence, hold well below the gap and above the vibrations, and the polarisability is by Clausius and Mossotti's relation. A single permittivity is a mean over directions, and the single index and the reflectance follow from the mean electronic permittivity. The principal indices are listed lowest first, and the birefringence is their spread.", "Tensors have x along a and y in the plane of a and b, and a Born tensor is that of the atom at its site's listed position, with a row for each direction of the field. An element's sites are numbered in the structure's order.", "The listed frequencies are harmonic, at Γ and transverse, with each degenerate set given once, and a negative one is imaginary. Stability away from Γ wasn't calculated.", "The remaining notes are on the crystal's structure and ground state.", "In a chromate or an alkali metal's vanadate, the gap in r²SCAN can be too wide, as four were by 15 to 23% in our tests."], "caution": "The crystal's structure or ground state is in some doubt; see the notes after the results.", "values": {"static_permittivity": null, "electronic_permittivity": 3.09, "ionic_permittivity": null, "refractive_index": 1.76, "principal_refractive_indices": [1.7, 1.765, 1.802], "birefringence": 0.102, "reflectance_below_the_gap": 0.075, "electronic_polarisability_Å3_per_formula_unit": 9.5, "static_permittivity_tensor": null, "electronic_permittivity_tensor": [[2.89, 0, 0], [0, 3.12, 0], [0, 0, 3.25]], "born_charges_e": [{"site": "Na", "mean": 1.21, "tensor": [[1.35, 0, 0], [0, 1.24, 0.23], [0, -0.19, 1.05]]}, {"site": "Ca", "mean": 2.49, "tensor": [[2.02, 0, 0], [0, 2.45, 0], [0, 0, 2.98]]}, {"site": "V", "mean": 3.03, "tensor": [[2.5, 0, 0], [0, 3.18, 0], [0, 0, 3.43]]}, {"site": "O1", "mean": -1.79, "tensor": [[-0.96, 0, 0], [0, -1.52, -0.77], [0, -0.87, -2.9]]}, {"site": "O2", "mean": -1.57, "tensor": [[-1.98, 0.71, 0], [0.59, -1.91, 0], [0, 0, -0.83]]}], "infrared_active_frequencies_cm-1": [-100, 149, 164, 207, 208, 216, 236, 246, 254, 319, 338, 378, 402, 449, 817, 826, 840, 887], "permittivity_that_each_adds": null, "other_optical_frequencies_cm-1": [-52, 44, 84, 133, 146, 175, 175, 177, 197, 221, 321, 332, 345, 376, 377, 387, 448, 802, 832, 869, 875], "highest_polar_longitudinal_frequency_cm-1": 949}, "structure": {"cell": {"a": 5.917, "b": 9.263, "c": 7.081}, "sites": [["Na", "4a", 0, 0, 0], ["Ca", "4c", 0, 0.3192, 0.25], ["V", "4c", 0, 0.6453, 0.25], ["O", "8f", 0, 0.2477, 0.5549], ["O", "8g", 0.228, 0.531, 0.25]], "relaxed_in": "r²SCAN", "starting_structure": "a calculated one from the Materials Project"}, "ground_state": {"method": "r²SCAN", "program": "dft", "energy_above_hull_meV_per_atom": 92, "magnetic_order": "none"}, "notes_on_the_results": {"notes": ["The static permittivity is too unsure to count as a result. A vibration at Γ is imaginary, at 100i cm⁻¹, so in r²SCAN the crystal would distort, unless zero-point motion or heat holds it. The ions' response holds only at a minimum. Moving the atoms along the vibration at 100i cm⁻¹ would lower the space group to Ama2. From the electrons and the real vibrations alone, the static permittivity would be 5.46 along a, 7.53 along b and 7.03 along c, with a mean of 6.67. That leaves out a polar vibration that came out imaginary or at zero, so a real crystal's value may be far higher for a field along that vibration's dipole.", "The lowest optical vibration's kinetic energy is 58% O and 38% Ca, and the highest one's 87% O and 12% V.", "By site, the lowest vibration's kinetic energy is 45% O1, 38% Ca and 12% O2.", "The structure's symmetry forbids piezoelectricity.", "The remaining notes are on the crystal's structure and ground state.", "The crystal lies 92 meV per atom above another structure of this formula, one built by analogy with a form of NaCaAsO₄, in space group Pnma."], "on_the_method": {"known_error": "In our tests against measurements, in r²SCAN, electronic permittivities under 5, in transition metals' compounds, were typically 10% off (4 crystals)."}}, "run_times": {"this_property": ["r²SCAN DFPT Γ-point phonons, permittivity and Born charges with their ground state (14 atoms, 48 k-points, further k-points of its own for the field's response): 12 s on 16 vCPUs (AMD EPYC)."]}}